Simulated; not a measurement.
{"formula": "Hf2RhGa2", "space_group": "P4/mbm", "property": "electric field gradients and quadrupole couplings", "method": {"name": "r²SCAN", "program": "dft", "known_error": "In our tests on 74 crystals, 83 quadrupole couplings of various elements lay typically 10% from the measured ones, and within 25% four times in five, though small ones can be far off."}, "notes": ["The gradients are for atoms at rest. Vzz is the tensor's principal value of largest size. A coupling is the size of eQVzz/h, for the isotope's tabulated quadrupole moment Q (Stone, IAEA, INDC(NDS)-0833, 2021).", "Spin–orbit coupling is left out, which can move the gradients at and beside Hf. In our tests it moved some heavy elements' by next to nothing, and Bi's in Bi₂Se₃ by over half."], "caution": "Some of these results are doubtful; see the notes after them.", "structure": {"cell": {"a": 6.545, "c": 3.996}, "sites": [["Hf", "4g", 0.172, 0.672, 0], ["Rh", "2b", 0, 0, 0.5], ["Ga", "4h", 0.366, 0.866, 0.5]], "relaxed_in": "r²SCAN", "starting_structure": "a calculated one from the Alexandria database"}, "values": {"sites": {"Hf": {"Vzz_1e21_V_per_m2": -14.0, "asymmetry": 0.36, "isotope": "177Hf", "quadrupole_coupling_size_MHz": 1140, "highest_NQR_line_MHz": 241}, "Rh": {"Vzz_1e21_V_per_m2": 2.7, "asymmetry": 0.0}, "Ga": {"Vzz_1e21_V_per_m2": 2.44, "asymmetry": 0.5, "Vzz_axis": "at right angles to c (towards a neighbouring Ga)", "isotope": "69Ga", "quadrupole_coupling_size_MHz": 10.1, "highest_NQR_line_MHz": 5.26}}}, "ground_state": {"method": "r²SCAN", "program": "dft", "energy_above_hull_meV_per_atom": 32, "magnetic_order": "none"}, "notes_on_the_results": {"notes": ["By Löwdin's projections, Ga's p orbital along the axis of Vzz holds 0.79 electrons, and the two across it 0.90 each on average. These counts move charge from anions to cations, so they compare only between sites with like neighbours, and to about 0.03 electron. In our tests an imbalance of under 0.2 electron followed the gradient poorly.", "At Hf and Rh, a coarser mesh of k-points may change the gradient by up to a quarter, or by 0.04 × 10²¹ V/m² where it is small."]}, "run_times": {"this_property": ["r²SCAN single point with electric field gradients (10 atoms, 2,268 k-points): 18 s on 16 vCPUs (AMD EPYC).", "r²SCAN single point with electric field gradients (10 atoms, 1,078 k-points): 34 s on 4 vCPUs (AMD EPYC).", "r²SCAN single point (10 atoms, 504 k-points): 50 s on 4 vCPUs (Intel Xeon).", "Together these used 10 vCPU-minutes."]}}